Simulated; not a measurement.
{"formula": "Cr2RuC", "space_group": "R3m", "property": "relaxed structure and formation energy", "method": {"name": "r²SCAN", "program": "dft", "known_error": "On magnetic metals in our tests, it missed measured formation enthalpies by 0.08 eV per atom and volumes by 2% on average. Its competing phases and elements may have used any of our builds. Put on one zero, their energies agreed within 0.13 meV per atom in nine of ten, but about one magnetic run in fifty ended in another state."}, "notes": ["A learned potential took the relaxation's first steps, and DFT finished it. No distortion of lower symmetry was looked for, except any that an order of spins or orbitals brings, so the crystal may be unstable against one.", "The hull is built from a list of measured and predicted phases of these elements, in the same method. Most of those were relaxed by a learned potential and then loosely by DFT, which in a few left the potential's cell as it was.", "In our tests the cohesive energies of 22 transition metals missed by 0.4 eV per atom on average, and a compound carries its elements' errors in proportion.", "The states at the Fermi level are averaged over about 0.1 eV.", "A label such as Cr1 counts that element's sites, in the structure's order.", "Our list of phases has no other structure of this formula, so none was compared.", "r²SCAN puts the magnetic metals Cr, Fe and Co too low in energy beside many of their compounds, so one that has been made can seem unstable, most of all where that element is among its competing phases. In our tests, the formation energies of CoSb, Co₂P, Zr₂Co, HfCo₂, FeGe, FeSi and Cr₃Si lay about 0.1 to 0.2 eV per atom above measured ones, but those of Pt's alloys with Cr or Fe (CrPt₃, FePt, FePt₃ and Fe₃Pt) lay about as far below.", "r²SCAN can give a metal moments that are too large, or that the real one lacks, and can choose the wrong order."], "caution": "Some of these results are doubtful; see the notes after them.", "structure": {"cell": {"a": 2.782, "c": 19.197}, "sites": [["Cr", "3a", 0, 0, 0], ["Cr", "3a", 0, 0, 0.2164], ["Ru", "3a", 0, 0, 0.4411], ["C", "3a", 0, 0, 0.6064]], "relaxed_in": "r²SCAN", "before_relaxation": {"source": "a calculated one from the Alexandria database", "space_group": "R3m", "cell": {"a": 2.797, "c": 19.173}, "sites": [["Cr", "3a", 0, 0, 0], ["Cr", "3a", 0, 0, 0.219], ["Ru", "3a", 0, 0, 0.4407], ["C", "3a", 0, 0, 0.6077]]}}, "values": {"formation_energy_eV_per_atom": 0.067, "energy_above_hull_meV_per_atom": 70, "cohesive_energy_eV_per_atom": 5.15, "band_gap_eV": 0.0, "states_at_fermi_level_per_eV_per_atom": 0.73, "unenhanced_sommerfeld_coefficient_mJ_per_K2_per_mol_of_atoms": 1.72, "density_g_per_cm3": 8.4, "volume_Å3_per_atom": 10.72, "magnetic_order": "antiferromagnetic", "kind_of_order_is_decided_in_this_method": true, "net_moment_μB_per_formula_unit": 0.0, "dimensions_of_bonding": 3, "is_polar": true, "nearest_neighbours_Å": {"Cr–C": 1.94, "Cr–Ru": 2.62}, "neighbours": {"Cr1": "3 C at 1.98 Å, 3 Ru at 2.62 Å and 9 Cr (3 at 2.76 and 6 at 2.78 Å)", "Cr2": "3 C at 1.94 Å, 3 Ru at 2.63 Å and 9 Cr (3 at 2.76 and 6 at 2.78 Å)", "Ru": "6 Cr (3 at 2.62 and 3 at 2.63 Å) and 6 Ru at 2.78 Å", "C": "6 Cr (3 at 1.94 and 3 at 1.98 Å) [CCr₆ octahedron]"}, "lowest_mixture_of_other_formulas": [{"formula": "Cr3C2", "space_group": "Pnma", "share_of_atoms": 0.625, "formation_energy_eV_per_atom": -0.004, "structure_is_from": "the Materials Project"}, {"formula": "Ru", "share_of_atoms": 0.25}, {"formula": "Cr", "share_of_atoms": 0.125}], "energy_above_that_mixture_meV_per_atom": 70}, "notes_on_the_results": {"notes": ["Through its 3 C, each Cr shares edges with 3 Cr, and corners with 9 Cr (Cr–C–Cr 89 to 178°). That count leaves out Ru.", "The formation energy is relative to antiferromagnetic bcc Cr, hcp Ru and graphite.", "In its magnetic order, a distortion strains the crystal by up to 0.2% and shifts atoms by up to 0.01 Å, which is averaged out in the structure that is given."]}, "run_times": {"relaxation_and_ground_state": ["The learned potential PET-OMat, first guess at the structure, which DFT may not use (4 atoms): 12 s on 4 vCPUs (AMD EPYC).", "r²SCAN single point, 11 runs: from 6 s (4 atoms, 1,152 k-points, light settings) to 20 s (8 atoms, 484 k-points, spin-polarised, light settings) on 4 vCPUs (AMD EPYC), summing to 2.1 min.", "r²SCAN single point, 11 runs (spin-polarised): from 11 s (8 atoms, 576 k-points, light settings) to 33 s (16 atoms, 288 k-points, light settings) on 16 vCPUs (AMD EPYC), summing to 3.8 min.", "r²SCAN relaxation, 3 runs (4 atoms, 1,024 k-points, spin-polarised, 7 steps): 25 to 28 s each on 4 vCPUs (AMD EPYC), summing to 81 s.", "r²SCAN relaxation, 5 runs (spin-polarised): from 19 s (4 atoms, 5,776 k-points, 5 steps) to 73 s (8 atoms, 392 k-points, 19 steps) on 16 vCPUs (AMD EPYC), summing to 3.5 min.", "r²SCAN single point (4 atoms, 968 k-points, spin-polarised, light settings): 28 s on 4 vCPUs (AMD EPYC).", "r²SCAN single point with band energies (8 atoms, 1,050 k-points, bands at 672 k-points, spin-polarised): 23 s on 16 vCPUs (AMD EPYC).", "Together these used 2.3 vCPU-hours."]}}